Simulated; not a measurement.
{"material": "amorphous Nb₀.₈Ti₀.₂O₁.₄₆N₀.₆₃ on 4H-SiC", "family": "amorphous insulators on GaN and silicon carbide", "design": {"channel": "4H-SiC", "host": "Nb", "guest": "Ti", "share": 0.2, "nitrogen": 0.3}, "what": "one periodic stack of amorphous Nb₀.₈Ti₀.₂O₁.₄₆N₀.₆₃ and 4H-SiC(0001), with two interfaces", "formula": "Nb24Ti6C120H24N22O51Si120", "method": "Quenched from the melt with the learned potential PET-MAD, and partly relaxed in r²SCAN with the channel's inner planes held. The barriers use this stack's line-up, HSE06 edges for the channel, and dielectric-dependent PBE0 edges for the vibrating glass. The channel is two mirrored halves, whose backs are capped with hydrogen and face each other across a gap.", "check_against_measurements": {"summary": "Barriers for holes were compared with 18 photoemission values from three groups, mostly of simple oxides on GaN. A change of insulator within one group's values was 0.63 eV off, against 1.03 eV for predicting no change, but among the metal oxides alone it was hardly better than predicting no change. Barriers for electrons failed the same check (1.6 eV off, no better than no change), and oxynitrides, the interface's own dipole and the other properties are unchecked.", "properties": {"barrier for holes": {"bar": "missed, with an error in a change of 0.63 eV, where 0.5 was allowed and predicting no change gives 1.03", "least_change_taken_as_resolved": "0.65 eV"}}, "failed": {"barrier for electrons": "an error in a change of 1.63 eV, against a bar of 0.50 and 1.60 for predicting no change"}}, "known_limit": "Against 12 measured cases on GaN and SiC, ten of this method's conduction edges were within about 0.8 eV, as often high as low. MgO's was about 3 eV too low, and that of an oxide of Al and Ti 1.5 eV too high. So a change in the barrier for electrons between insulators was no better than predicting none.", "caveats": ["By our own rule, a cell is partly crystallised if its cations' strongest Bragg peak is over half a perfect crystal's. Glassy ones have 0.15 to 0.4 of it, and some lie between.", "The hybrid's gaps of these glasses can miss those of real films by about 2 eV either way. Silica's is 9.9 eV against a measured 8.9 (Afanas'ev and Stesmans, 2000), and MgO's barriers on GaN are 2.3 eV for holes and 0.1 for electrons, against a measured 1.2 and 2.8 (Supardan and colleagues, 2019)."], "quench_ps": 14.1, "partly_crystallised": false, "strongest_bragg_peak_of_the_cations": 0.249, "barriers_ev": {"electrons": -1.012, "holes": 1.174}, "r2scan_gap_at_one_k_point_ev": 1.46, "largest_force_left_ev_angstrom": 0.071, "structure_from_learned_potential": {"lattice_angstrom": [[9.228, 5.328, 0.0], [-9.228, 5.328, 0.0], [0.0, 0.0, 43.405]], "sites_fractional": [["Si", 0.9993, 0.5037, 0.6324], ["Si", 0.1627, 0.8331, 0.6327], ["Si", 0.9939, 0.0013, 0.6328], ["Si", 0.1705, 0.3344, 0.6355], ["Si", 0.3396, 0.6682, 0.6335], ["Si", 0.3309, 0.1646, 0.6318], ["Si", 0.4988, 0.4974, 0.6303], ["Si", 0.6661, 0.8347, 0.6277], ["Si", 0.5009, 0.0008, 0.6298], ["Si", 0.6655, 0.3351, 0.6296], ["Si", 0.832, 0.6705, 0.6318], ["Si", 0.8335, 0.1733, 0.63], ["C", 0.1693, 0.6683, 0.6191], ["C", 0.3309, 0.9986, 0.6176], ["C", 0.1641, 0.1667, 0.6185], ["C", 0.3318, 0.4995, 0.6178], ["C", 0.4983, 0.8328, 0.6155], ["C", 0.4971, 0.3305, 0.6164], ["C", 0.6658, 0.6659, 0.6161], ["C", 0.8325, 0.0048, 0.616], ["C", 0.6665, 0.1692, 0.6158], ["C", 0.834, 0.504, 0.6168], ["C", 0.9987, 0.8366, 0.6174], ["C", 0.0047, 0.3385, 0.6183], ["Si", 0.1674, 0.6668, 0.5744], ["Si", 0.3323, 0.9995, 0.5737], ["Si", 0.166, 0.1669, 0.5743], ["Si", 0.3322, 0.4996, 0.5741], ["Si", 0.4989, 0.8324, 0.5728], ["Si", 0.499, 0.3325, 0.5732], ["Si", 0.6665, 0.666, 0.573], ["Si", 0.8338, 0.0013, 0.5729], ["Si", 0.6667, 0.1669, 0.5728], ["Si", 0.8339, 0.5011, 0.5734], ["Si", 0.9999, 0.8342, 0.5738], ["Si", 0.0019, 0.3348, 0.5741], ["C", 0.1667, 0.5, 0.559], ["C", 0.3333, 0.8333, 0.559], ["C", 0.1667, 1.0, 0.559], ["C", 0.3333, 0.3333, 0.559], ["C", 0.5, 0.6667, 0.559], ["C", 0.5, 0.1667, 0.559], ["C", 0.6667, 0.5, 0.559], ["C", 0.8333, 0.8333, 0.559], ["C", 0.6667, 1.0, 0.559], ["C", 0.8333, 0.3333, 0.559], ["C", 0.0, 0.6667, 0.559], ["C", 0.0, 0.1667, 0.559], ["Si", 0.1667, 0.5, 0.5153], ["Si", 0.3333, 0.8333, 0.5153], ["Si", 0.1667, 1.0, 0.5153], ["Si", 0.3333, 0.3333, 0.5153], ["Si", 0.5, 0.6667, 0.5153], ["Si", 0.5, 0.1667, 0.5153], ["Si", 0.6667, 0.5, 0.5153], ["Si", 0.8333, 0.8333, 0.5153], ["Si", 0.6667, 1.0, 0.5153], ["Si", 0.8333, 0.3333, 0.5153], ["Si", 0.0, 0.6667, 0.5153], ["Si", 0.0, 0.1667, 0.5153], ["C", 0.1667, 0.6667, 0.5008], ["C", 0.3333, 0.0, 0.5008], ["C", 0.1667, 0.1667, 0.5008], ["C", 0.3333, 0.5, 0.5008], ["C", 0.5, 0.8333, 0.5008], ["C", 0.5, 0.3333, 0.5008], ["C", 0.6667, 0.6667, 0.5008], ["C", 0.8333, 0.0, 0.5008], ["C", 0.6667, 0.1667, 0.5008], ["C", 0.8333, 0.5, 0.5008], ["C", 0.0, 0.8333, 0.5008], ["C", 0.0, 0.3333, 0.5008], ["Si", 0.1667, 0.6667, 0.4573], ["Si", 0.3333, 0.0, 0.4573], ["Si", 0.1667, 0.1667, 0.4573], ["Si", 0.3333, 0.5, 0.4573], ["Si", 0.5, 0.8333, 0.4573], ["Si", 0.5, 0.3333, 0.4573], ["Si", 0.6667, 0.6667, 0.4573], ["Si", 0.8333, 0.0, 0.4573], ["Si", 0.6667, 0.1667, 0.4573], ["Si", 0.8333, 0.5, 0.4573], ["Si", 0.0, 0.8333, 0.4573], ["Si", 0.0, 0.3333, 0.4573], ["C", 1.0, 0.5, 0.443], ["C", 0.1667, 0.8333, 0.443], ["C", 0.0, 0.0, 0.443], ["C", 0.1667, 0.3333, 0.443], ["C", 0.3333, 0.6667, 0.443], ["C", 0.3333, 0.1667, 0.443], ["C", 0.5, 0.5, 0.443], ["C", 0.6667, 0.8333, 0.443], ["C", 0.5, 1.0, 0.443], ["C", 0.6667, 0.3333, 0.443], ["C", 0.8333, 0.6667, 0.443], ["C", 0.8333, 0.1667, 0.443], ["Si", 1.0, 0.5, 0.3993], ["Si", 0.1667, 0.8333, 0.3993], ["Si", 0.0, 0.0, 0.3993], ["Si", 0.1667, 0.3333, 0.3993], ["Si", 0.3333, 0.6667, 0.3993], ["Si", 0.3333, 0.1667, 0.3993], ["Si", 0.5, 0.5, 0.3993], ["Si", 0.6667, 0.8333, 0.3993], ["Si", 0.5, 1.0, 0.3993], ["Si", 0.6667, 0.3333, 0.3993], ["Si", 0.8333, 0.6667, 0.3993], ["Si", 0.8333, 0.1667, 0.3993], ["C", 0.1667, 0.6667, 0.3848], ["C", 0.3333, 0.0, 0.3848], ["C", 0.1667, 0.1667, 0.3848], ["C", 0.3333, 0.5, 0.3848], ["C", 0.5, 0.8333, 0.3848], ["C", 0.5, 0.3333, 0.3848], ["C", 0.6667, 0.6667, 0.3848], ["C", 0.8333, 0.0, 0.3848], ["C", 0.6667, 0.1667, 0.3848], ["C", 0.8333, 0.5, 0.3848], ["C", 0.0, 0.8333, 0.3848], ["C", 0.0, 0.3333, 0.3848], ["H", 0.1667, 0.6667, 0.3601], ["H", 0.3333, 0.0, 0.3601], ["H", 0.1667, 0.1667, 0.3601], ["H", 0.3333, 0.5, 0.3601], ["H", 0.5, 0.8333, 0.3601], ["H", 0.5, 0.3333, 0.3601], ["H", 0.6667, 0.6667, 0.3601], ["H", 0.8333, 0.0, 0.3601], ["H", 0.6667, 0.1667, 0.3601], ["H", 0.8333, 0.5, 0.3601], ["H", 0.0, 0.8333, 0.3601], ["H", 0.0, 0.3333, 0.3601], ["Si", 0.9994, 0.5024, 0.001], ["Si", 0.1619, 0.8298, 0.9978], ["Si", 0.9985, 0.007, 0.999], ["Si", 0.17, 0.3391, 0.9994], ["Si", 0.3329, 0.6681, 0.0015], ["Si", 0.3292, 0.1666, 0.9998], ["Si", 0.5001, 0.5047, 0.0004], ["Si", 0.6686, 0.8383, 0.0001], ["Si", 0.4962, 0.0025, 0.9998], ["Si", 0.6674, 0.3353, 0.001], ["Si", 0.8293, 0.6678, 0.9994], ["Si", 0.83, 0.1681, 0.9989], ["C", 0.1661, 0.6687, 0.015], ["C", 0.328, 0.9984, 0.0139], ["C", 0.1656, 0.1699, 0.0146], ["C", 0.3343, 0.5028, 0.0154], ["C", 0.5005, 0.837, 0.0139], ["C", 0.4985, 0.3351, 0.0138], ["C", 0.6662, 0.6703, 0.0149], ["C", 0.8326, 0.0037, 0.0146], ["C", 0.6643, 0.1671, 0.0148], ["C", 0.8327, 0.5038, 0.0149], ["C", 0.9978, 0.836, 0.0125], ["C", 0.9991, 0.3343, 0.0137], ["Si", 0.1666, 0.6673, 0.0581], ["Si", 0.3318, 0.9993, 0.0575], ["Si", 0.1662, 0.1671, 0.0578], ["Si", 0.3333, 0.5001, 0.0583], ["Si", 0.5004, 0.8343, 0.0578], ["Si", 0.4994, 0.3334, 0.0577], ["Si", 0.6668, 0.6675, 0.0581], ["Si", 0.8335, 0.0008, 0.0578], ["Si", 0.6663, 0.1665, 0.058], ["Si", 0.8333, 0.5009, 0.0581], ["Si", 0.9998, 0.834, 0.0571], ["Si", 0.9998, 0.333, 0.0575], ["C", 0.1667, 0.5, 0.0724], ["C", 0.3333, 0.8333, 0.0724], ["C", 0.1667, 1.0, 0.0724], ["C", 0.3333, 0.3333, 0.0724], ["C", 0.5, 0.6667, 0.0724], ["C", 0.5, 0.1667, 0.0724], ["C", 0.6667, 0.5, 0.0724], ["C", 0.8333, 0.8333, 0.0724], ["C", 0.6667, 1.0, 0.0724], ["C", 0.8333, 0.3333, 0.0724], ["C", 0.0, 0.6667, 0.0724], ["C", 0.0, 0.1667, 0.0724], ["Si", 0.1667, 0.5, 0.116], ["Si", 0.3333, 0.8333, 0.116], ["Si", 0.1667, 1.0, 0.116], ["Si", 0.3333, 0.3333, 0.116], ["Si", 0.5, 0.6667, 0.116], ["Si", 0.5, 0.1667, 0.116], ["Si", 0.6667, 0.5, 0.116], ["Si", 0.8333, 0.8333, 0.116], ["Si", 0.6667, 1.0, 0.116], ["Si", 0.8333, 0.3333, 0.116], ["Si", 0.0, 0.6667, 0.116], ["Si", 0.0, 0.1667, 0.116], ["C", 0.1667, 0.6667, 0.1305], ["C", 0.3333, 0.0, 0.1305], ["C", 0.1667, 0.1667, 0.1305], ["C", 0.3333, 0.5, 0.1305], ["C", 0.5, 0.8333, 0.1305], ["C", 0.5, 0.3333, 0.1305], ["C", 0.6667, 0.6667, 0.1305], ["C", 0.8333, 0.0, 0.1305], ["C", 0.6667, 0.1667, 0.1305], ["C", 0.8333, 0.5, 0.1305], ["C", 0.0, 0.8333, 0.1305], ["C", 0.0, 0.3333, 0.1305], ["Si", 0.1667, 0.6667, 0.174], ["Si", 0.3333, 0.0, 0.174], ["Si", 0.1667, 0.1667, 0.174], ["Si", 0.3333, 0.5, 0.174], ["Si", 0.5, 0.8333, 0.174], ["Si", 0.5, 0.3333, 0.174], ["Si", 0.6667, 0.6667, 0.174], ["Si", 0.8333, 0.0, 0.174], ["Si", 0.6667, 0.1667, 0.174], ["Si", 0.8333, 0.5, 0.174], ["Si", 0.0, 0.8333, 0.174], ["Si", 0.0, 0.3333, 0.174], ["C", 1.0, 0.5, 0.1884], ["C", 0.1667, 0.8333, 0.1884], ["C", 0.0, 0.0, 0.1884], ["C", 0.1667, 0.3333, 0.1884], ["C", 0.3333, 0.6667, 0.1884], ["C", 0.3333, 0.1667, 0.1884], ["C", 0.5, 0.5, 0.1884], ["C", 0.6667, 0.8333, 0.1884], ["C", 0.5, 1.0, 0.1884], ["C", 0.6667, 0.3333, 0.1884], ["C", 0.8333, 0.6667, 0.1884], ["C", 0.8333, 0.1667, 0.1884], ["Si", 1.0, 0.5, 0.232], ["Si", 0.1667, 0.8333, 0.232], ["Si", 0.0, 0.0, 0.232], ["Si", 0.1667, 0.3333, 0.232], ["Si", 0.3333, 0.6667, 0.232], ["Si", 0.3333, 0.1667, 0.232], ["Si", 0.5, 0.5, 0.232], ["Si", 0.6667, 0.8333, 0.232], ["Si", 0.5, 1.0, 0.232], ["Si", 0.6667, 0.3333, 0.232], ["Si", 0.8333, 0.6667, 0.232], ["Si", 0.8333, 0.1667, 0.232], ["C", 0.1667, 0.6667, 0.2466], ["C", 0.3333, 0.0, 0.2466], ["C", 0.1667, 0.1667, 0.2466], ["C", 0.3333, 0.5, 0.2466], ["C", 0.5, 0.8333, 0.2466], ["C", 0.5, 0.3333, 0.2466], ["C", 0.6667, 0.6667, 0.2466], ["C", 0.8333, 0.0, 0.2466], ["C", 0.6667, 0.1667, 0.2466], ["C", 0.8333, 0.5, 0.2466], ["C", 0.0, 0.8333, 0.2466], ["C", 0.0, 0.3333, 0.2466], ["H", 0.1667, 0.6667, 0.2712], ["H", 0.3333, 0.0, 0.2712], ["H", 0.1667, 0.1667, 0.2712], ["H", 0.3333, 0.5, 0.2712], ["H", 0.5, 0.8333, 0.2712], ["H", 0.5, 0.3333, 0.2712], ["H", 0.6667, 0.6667, 0.2712], ["H", 0.8333, 0.0, 0.2712], ["H", 0.6667, 0.1667, 0.2712], ["H", 0.8333, 0.5, 0.2712], ["H", 0.0, 0.8333, 0.2712], ["H", 0.0, 0.3333, 0.2712], ["O", 0.1464, 0.8042, 0.9602], ["O", 0.5144, 0.5261, 0.9628], ["O", 0.6533, 0.5564, 0.8995], ["Nb", 0.6086, 0.3651, 0.7561], ["Ti", 0.9986, 0.7072, 0.6992], ["O", 0.9672, 0.7524, 0.9046], ["N", 0.1731, 0.6147, 0.9095], ["O", 0.3152, 0.8698, 0.84], ["O", 0.0812, 0.1476, 0.729], ["O", 0.5974, 0.0023, 0.8392], ["O", 0.3281, 0.9277, 0.8987], ["N", 0.5123, 0.9885, 0.6686], ["O", 0.8859, 0.272, 0.7249], ["O", 0.3236, 0.1547, 0.6697], ["O", 0.4629, 0.6211, 0.9102], ["N", 0.7456, 0.9879, 0.7171], ["Ti", 0.8331, 0.0167, 0.9356], ["O", 0.9982, 0.5085, 0.9637], ["Nb", 0.1701, 0.1821, 0.9369], ["O", 0.4696, 0.1839, 0.8437], ["N", 0.9593, 0.0081, 0.6722], ["N", 0.7728, 0.7592, 0.8498], ["O", 0.0062, 0.0679, 0.8995], ["O", 0.3739, 0.4144, 0.8618], ["Nb", 0.7527, 0.276, 0.9293], ["O", 0.8068, 0.1008, 0.78], ["O", 0.6743, 0.3388, 0.6671], ["N", 0.5901, 0.5162, 0.8273], ["N", 0.5723, 0.1994, 0.9097], ["O", 0.6907, 0.5515, 0.7704], ["O", 0.474, 0.9248, 0.7321], ["O", 0.4247, 0.3551, 0.7243], ["Nb", 0.4083, 0.5422, 0.7004], ["O", 0.1541, 0.7458, 0.7289], ["O", 0.9495, 0.835, 0.7233], ["O", 0.8113, 0.66, 0.9611], ["N", 0.2536, 0.0408, 0.7354], ["Nb", 0.1293, 0.7928, 0.8192], ["N", 0.2883, 0.5388, 0.7353], ["N", 0.2508, 0.7321, 0.7891], ["O", 0.0661, 0.4091, 0.7841], ["Ti", 0.4504, 0.8301, 0.8158], ["Nb", 0.5323, 0.8673, 0.6936], ["O", 0.5895, 0.6874, 0.714], ["Nb", 0.0449, 0.9816, 0.7621], ["O", 0.92, 0.0874, 0.8454], ["O", 0.8702, 0.456, 0.9116], ["O", 0.332, 0.6601, 0.964], ["N", 0.3739, 0.6734, 0.6738], ["O", 0.7896, 0.1323, 0.9013], ["Nb", 0.0342, 0.6414, 0.9288], ["O", 0.8494, 0.5229, 0.7197], ["N", 0.3155, 0.1586, 0.9604], ["N", 0.4753, 0.2614, 0.7875], ["Nb", 0.4022, 0.073, 0.9296], ["O", 0.4819, 0.0072, 0.9624], ["O", 0.8071, 0.2548, 0.8323], ["O", 0.681, 0.3356, 0.9639], ["N", 0.8135, 0.158, 0.9593], ["Nb", 0.662, 0.6571, 0.9338], ["O", 0.4762, 0.7113, 0.7893], ["Ti", 0.7692, 0.1067, 0.8591], ["O", 0.1376, 0.8177, 0.6702], ["O", 0.0999, 0.346, 0.8417], ["Nb", 0.9718, 0.2358, 0.8042], ["O", 0.7608, 0.8393, 0.9093], ["N", 0.2741, 0.1382, 0.9], ["Nb", 0.4051, 0.3383, 0.8204], ["Nb", 0.9269, 0.1286, 0.7002], ["O", 0.8418, 0.2019, 0.6679], ["Nb", 0.8137, 0.3617, 0.6973], ["N", 0.7208, 0.2883, 0.7759], ["Nb", 0.293, 0.0328, 0.8665], ["Nb", 0.6749, 0.1009, 0.7496], ["Nb", 0.2671, 0.1822, 0.7093], ["Nb", 0.5515, 0.6074, 0.8642], ["O", 0.9808, 0.5088, 0.6709], ["N", 0.1922, 0.3537, 0.9601], ["N", 0.9959, 0.0305, 0.9592], ["Ti", 0.925, 0.8622, 0.88], ["O", 0.4811, 0.7211, 0.8487], ["O", 0.1804, 0.3309, 0.6739], ["O", 0.4924, 0.4843, 0.6674], ["O", 0.6845, 0.844, 0.9619], ["O", 0.2254, 0.1677, 0.8387], ["Nb", 0.2896, 0.8792, 0.7549], ["Nb", 0.2772, 0.5368, 0.9291], ["O", 0.8739, 0.8454, 0.7828], ["O", 0.6262, 0.229, 0.7223], ["Nb", 0.1347, 0.2311, 0.8677], ["O", 0.3203, 0.4133, 0.7949], ["N", 0.0914, 0.8957, 0.8526], ["Ti", 0.7943, 0.8089, 0.6958], ["N", 0.8376, 0.6929, 0.6718], ["O", 0.9282, 0.6335, 0.8165], ["O", 0.1821, 0.3436, 0.9046], ["Nb", 0.2806, 0.5576, 0.7762], ["O", 0.6706, 0.8361, 0.6653], ["Nb", 0.5975, 0.175, 0.8109], ["N", 0.1633, 0.9235, 0.7861], ["O", 0.0652, 0.1371, 0.7878], ["N", 0.5109, 0.009, 0.7844], ["Nb", 0.7774, 0.6742, 0.8107]]}, "structure_after_r2scan": {"lattice_angstrom": [[9.228, 5.328, 0.0], [-9.228, 5.328, 0.0], [0.0, 0.0, 43.405]], "sites_fractional": [["Si", 0.998, 0.5021, 0.6322], ["Si", 0.1618, 0.8303, 0.6326], ["Si", 0.995, 0.9996, 0.6324], ["Si", 0.1726, 0.3374, 0.6336], ["Si", 0.3384, 0.6689, 0.6316], ["Si", 0.3313, 0.1625, 0.6323], ["Si", 0.5003, 0.4954, 0.6303], ["Si", 0.6676, 0.8341, 0.6274], ["Si", 0.5022, 0.9996, 0.6305], ["Si", 0.6671, 0.3315, 0.6302], ["Si", 0.8312, 0.6675, 0.6314], ["Si", 0.8339, 0.1683, 0.63], ["C", 0.1677, 0.6664, 0.6184], ["C", 0.3312, 0.9967, 0.6181], ["C", 0.1661, 0.1671, 0.6186], ["C", 0.335, 0.5008, 0.6169], ["C", 0.4998, 0.8329, 0.6153], ["C", 0.4984, 0.3283, 0.6169], ["C", 0.6654, 0.6643, 0.6161], ["C", 0.8337, 0.0025, 0.6155], ["C", 0.6674, 0.1664, 0.6159], ["C", 0.833, 0.5014, 0.6168], ["C", 0.9989, 0.8347, 0.6173], ["C", 0.0038, 0.3369, 0.6183], ["Si", 0.1669, 0.6664, 0.574], ["Si", 0.3325, 0.9991, 0.5739], ["Si", 0.1663, 0.1668, 0.5742], ["Si", 0.3332, 0.5001, 0.5735], ["Si", 0.4994, 0.8329, 0.5726], ["Si", 0.4993, 0.3319, 0.5734], ["Si", 0.6665, 0.6657, 0.5729], ["Si", 0.8339, 0.0009, 0.5727], ["Si", 0.6666, 0.1663, 0.5729], ["Si", 0.8334, 0.5005, 0.5734], ["Si", 0.9999, 0.8338, 0.5737], ["Si", 0.0014, 0.3345, 0.574], ["C", 0.1667, 0.5, 0.559], ["C", 0.3333, 0.8333, 0.559], ["C", 0.1667, 1.0, 0.559], ["C", 0.3333, 0.3333, 0.559], ["C", 0.5, 0.6667, 0.559], ["C", 0.5, 0.1667, 0.559], ["C", 0.6667, 0.5, 0.559], ["C", 0.8333, 0.8333, 0.559], ["C", 0.6667, 1.0, 0.559], ["C", 0.8333, 0.3333, 0.559], ["C", 0.0, 0.6667, 0.559], ["C", 0.0, 0.1667, 0.559], ["Si", 0.1667, 0.5, 0.5153], ["Si", 0.3333, 0.8333, 0.5153], ["Si", 0.1667, 1.0, 0.5153], ["Si", 0.3333, 0.3333, 0.5153], ["Si", 0.5, 0.6667, 0.5153], ["Si", 0.5, 0.1667, 0.5153], ["Si", 0.6667, 0.5, 0.5153], ["Si", 0.8333, 0.8333, 0.5153], ["Si", 0.6667, 1.0, 0.5153], ["Si", 0.8333, 0.3333, 0.5153], ["Si", 0.0, 0.6667, 0.5153], ["Si", 0.0, 0.1667, 0.5153], ["C", 0.1667, 0.6667, 0.5008], ["C", 0.3333, 0.0, 0.5008], ["C", 0.1667, 0.1667, 0.5008], ["C", 0.3333, 0.5, 0.5008], ["C", 0.5, 0.8333, 0.5008], ["C", 0.5, 0.3333, 0.5008], ["C", 0.6667, 0.6667, 0.5008], ["C", 0.8333, 0.0, 0.5008], ["C", 0.6667, 0.1667, 0.5008], ["C", 0.8333, 0.5, 0.5008], ["C", 0.0, 0.8333, 0.5008], ["C", 0.0, 0.3333, 0.5008], ["Si", 0.1667, 0.6667, 0.4573], ["Si", 0.3333, 0.0, 0.4573], ["Si", 0.1667, 0.1667, 0.4573], ["Si", 0.3333, 0.5, 0.4573], ["Si", 0.5, 0.8333, 0.4573], ["Si", 0.5, 0.3333, 0.4573], ["Si", 0.6667, 0.6667, 0.4573], ["Si", 0.8333, 0.0, 0.4573], ["Si", 0.6667, 0.1667, 0.4573], ["Si", 0.8333, 0.5, 0.4573], ["Si", 0.0, 0.8333, 0.4573], ["Si", 0.0, 0.3333, 0.4573], ["C", 1.0, 0.5, 0.443], ["C", 0.1667, 0.8333, 0.443], ["C", 0.0, 0.0, 0.443], ["C", 0.1667, 0.3333, 0.443], ["C", 0.3333, 0.6667, 0.443], ["C", 0.3333, 0.1667, 0.443], ["C", 0.5, 0.5, 0.443], ["C", 0.6667, 0.8333, 0.443], ["C", 0.5, 1.0, 0.443], ["C", 0.6667, 0.3333, 0.443], ["C", 0.8333, 0.6667, 0.443], ["C", 0.8333, 0.1667, 0.443], ["Si", 1.0, 0.5, 0.3993], ["Si", 0.1667, 0.8333, 0.3993], ["Si", 0.0, 0.0, 0.3993], ["Si", 0.1667, 0.3333, 0.3993], ["Si", 0.3333, 0.6667, 0.3993], ["Si", 0.3333, 0.1667, 0.3993], ["Si", 0.5, 0.5, 0.3993], ["Si", 0.6667, 0.8333, 0.3993], ["Si", 0.5, 1.0, 0.3993], ["Si", 0.6667, 0.3333, 0.3993], ["Si", 0.8333, 0.6667, 0.3993], ["Si", 0.8333, 0.1667, 0.3993], ["C", 0.1667, 0.6667, 0.3848], ["C", 0.3333, 0.0, 0.3848], ["C", 0.1667, 0.1667, 0.3848], ["C", 0.3333, 0.5, 0.3848], ["C", 0.5, 0.8333, 0.3848], ["C", 0.5, 0.3333, 0.3848], ["C", 0.6667, 0.6667, 0.3848], ["C", 0.8333, 0.0, 0.3848], ["C", 0.6667, 0.1667, 0.3848], ["C", 0.8333, 0.5, 0.3848], ["C", 0.0, 0.8333, 0.3848], ["C", 0.0, 0.3333, 0.3848], ["H", 0.1667, 0.6667, 0.3601], ["H", 0.3333, 0.0, 0.3601], ["H", 0.1667, 0.1667, 0.3601], ["H", 0.3333, 0.5, 0.3601], ["H", 0.5, 0.8333, 0.3601], ["H", 0.5, 0.3333, 0.3601], ["H", 0.6667, 0.6667, 0.3601], ["H", 0.8333, 0.0, 0.3601], ["H", 0.6667, 0.1667, 0.3601], ["H", 0.8333, 0.5, 0.3601], ["H", 0.0, 0.8333, 0.3601], ["H", 0.0, 0.3333, 0.3601], ["Si", 0.9998, 0.4997, 0.0014], ["Si", 0.1628, 0.8265, 0.9979], ["Si", 0.9995, 0.0038, 0.9996], ["Si", 0.1704, 0.3362, 0.9997], ["Si", 0.3338, 0.6651, 0.0014], ["Si", 0.3316, 0.1641, 0.0], ["Si", 0.5012, 0.5024, 0.0008], ["Si", 0.669, 0.8354, 0.0003], ["Si", 0.4967, 0.999, 0.0005], ["Si", 0.6687, 0.3329, 0.0011], ["Si", 0.8303, 0.6652, 0.0001], ["Si", 0.8304, 0.1652, 0.9991], ["C", 0.1671, 0.666, 0.0149], ["C", 0.3287, 0.9957, 0.014], ["C", 0.1672, 0.1676, 0.0147], ["C", 0.335, 0.5003, 0.0154], ["C", 0.5011, 0.834, 0.014], ["C", 0.5001, 0.3333, 0.0136], ["C", 0.6671, 0.6683, 0.015], ["C", 0.8331, 0.001, 0.0147], ["C", 0.6648, 0.1648, 0.0149], ["C", 0.8334, 0.5014, 0.0151], ["C", 0.9991, 0.8335, 0.0126], ["C", 0.9996, 0.332, 0.0138], ["Si", 0.1668, 0.6669, 0.0581], ["Si", 0.3318, 0.9987, 0.0577], ["Si", 0.1666, 0.1667, 0.0579], ["Si", 0.3334, 0.4996, 0.0583], ["Si", 0.5005, 0.8336, 0.0579], ["Si", 0.4997, 0.3331, 0.0577], ["Si", 0.6669, 0.6671, 0.0582], ["Si", 0.8333, 0.0003, 0.058], ["Si", 0.6664, 0.1661, 0.058], ["Si", 0.8333, 0.5005, 0.0582], ["Si", 0.0001, 0.8335, 0.0572], ["Si", 0.9999, 0.3326, 0.0576], ["C", 0.1667, 0.5, 0.0724], ["C", 0.3333, 0.8333, 0.0724], ["C", 0.1667, 1.0, 0.0724], ["C", 0.3333, 0.3333, 0.0724], ["C", 0.5, 0.6667, 0.0724], ["C", 0.5, 0.1667, 0.0724], ["C", 0.6667, 0.5, 0.0724], ["C", 0.8333, 0.8333, 0.0724], ["C", 0.6667, 1.0, 0.0724], ["C", 0.8333, 0.3333, 0.0724], ["C", 0.0, 0.6667, 0.0724], ["C", 0.0, 0.1667, 0.0724], ["Si", 0.1667, 0.5, 0.116], ["Si", 0.3333, 0.8333, 0.116], ["Si", 0.1667, 1.0, 0.116], ["Si", 0.3333, 0.3333, 0.116], ["Si", 0.5, 0.6667, 0.116], ["Si", 0.5, 0.1667, 0.116], ["Si", 0.6667, 0.5, 0.116], ["Si", 0.8333, 0.8333, 0.116], ["Si", 0.6667, 1.0, 0.116], ["Si", 0.8333, 0.3333, 0.116], ["Si", 0.0, 0.6667, 0.116], ["Si", 0.0, 0.1667, 0.116], ["C", 0.1667, 0.6667, 0.1305], ["C", 0.3333, 0.0, 0.1305], ["C", 0.1667, 0.1667, 0.1305], ["C", 0.3333, 0.5, 0.1305], ["C", 0.5, 0.8333, 0.1305], ["C", 0.5, 0.3333, 0.1305], ["C", 0.6667, 0.6667, 0.1305], ["C", 0.8333, 0.0, 0.1305], ["C", 0.6667, 0.1667, 0.1305], ["C", 0.8333, 0.5, 0.1305], ["C", 0.0, 0.8333, 0.1305], ["C", 0.0, 0.3333, 0.1305], ["Si", 0.1667, 0.6667, 0.174], ["Si", 0.3333, 0.0, 0.174], ["Si", 0.1667, 0.1667, 0.174], ["Si", 0.3333, 0.5, 0.174], ["Si", 0.5, 0.8333, 0.174], ["Si", 0.5, 0.3333, 0.174], ["Si", 0.6667, 0.6667, 0.174], ["Si", 0.8333, 0.0, 0.174], ["Si", 0.6667, 0.1667, 0.174], ["Si", 0.8333, 0.5, 0.174], ["Si", 0.0, 0.8333, 0.174], ["Si", 0.0, 0.3333, 0.174], ["C", 1.0, 0.5, 0.1884], ["C", 0.1667, 0.8333, 0.1884], ["C", 0.0, 0.0, 0.1884], ["C", 0.1667, 0.3333, 0.1884], ["C", 0.3333, 0.6667, 0.1884], ["C", 0.3333, 0.1667, 0.1884], ["C", 0.5, 0.5, 0.1884], ["C", 0.6667, 0.8333, 0.1884], ["C", 0.5, 1.0, 0.1884], ["C", 0.6667, 0.3333, 0.1884], ["C", 0.8333, 0.6667, 0.1884], ["C", 0.8333, 0.1667, 0.1884], ["Si", 1.0, 0.5, 0.232], ["Si", 0.1667, 0.8333, 0.232], ["Si", 0.0, 0.0, 0.232], ["Si", 0.1667, 0.3333, 0.232], ["Si", 0.3333, 0.6667, 0.232], ["Si", 0.3333, 0.1667, 0.232], ["Si", 0.5, 0.5, 0.232], ["Si", 0.6667, 0.8333, 0.232], ["Si", 0.5, 1.0, 0.232], ["Si", 0.6667, 0.3333, 0.232], ["Si", 0.8333, 0.6667, 0.232], ["Si", 0.8333, 0.1667, 0.232], ["C", 0.1667, 0.6667, 0.2466], ["C", 0.3333, 0.0, 0.2466], ["C", 0.1667, 0.1667, 0.2466], ["C", 0.3333, 0.5, 0.2466], ["C", 0.5, 0.8333, 0.2466], ["C", 0.5, 0.3333, 0.2466], ["C", 0.6667, 0.6667, 0.2466], ["C", 0.8333, 0.0, 0.2466], ["C", 0.6667, 0.1667, 0.2466], ["C", 0.8333, 0.5, 0.2466], ["C", 0.0, 0.8333, 0.2466], ["C", 0.0, 0.3333, 0.2466], ["H", 0.1667, 0.6667, 0.2712], ["H", 0.3333, 0.0, 0.2712], ["H", 0.1667, 0.1667, 0.2712], ["H", 0.3333, 0.5, 0.2712], ["H", 0.5, 0.8333, 0.2712], ["H", 0.5, 0.3333, 0.2712], ["H", 0.6667, 0.6667, 0.2712], ["H", 0.8333, 0.0, 0.2712], ["H", 0.6667, 0.1667, 0.2712], ["H", 0.8333, 0.5, 0.2712], ["H", 0.0, 0.8333, 0.2712], ["H", 0.0, 0.3333, 0.2712], ["O", 0.1493, 0.7992, 0.9601], ["O", 0.5156, 0.523, 0.963], ["O", 0.6597, 0.5465, 0.9013], ["Nb", 0.6228, 0.3395, 0.7569], ["Ti", 0.9868, 0.6793, 0.696], ["O", 0.9706, 0.7445, 0.9048], ["N", 0.1754, 0.6016, 0.9102], ["O", 0.3167, 0.843, 0.84], ["O", 0.0986, 0.1231, 0.7287], ["O", 0.5997, 0.9695, 0.8428], ["O", 0.3298, 0.9098, 0.8996], ["N", 0.5145, 0.9837, 0.6694], ["O", 0.9497, 0.295, 0.7182], ["O", 0.3219, 0.148, 0.6702], ["O", 0.4675, 0.6098, 0.9099], ["N", 0.7527, 0.9792, 0.7181], ["Ti", 0.8352, 0.0103, 0.9362], ["O", 0.9978, 0.5029, 0.9641], ["Nb", 0.1732, 0.1733, 0.938], ["O", 0.4756, 0.1555, 0.8455], ["N", 0.9651, 0.0018, 0.6717], ["N", 0.7722, 0.7335, 0.8512], ["O", 0.0142, 0.0615, 0.9014], ["O", 0.3804, 0.3834, 0.863], ["Nb", 0.7541, 0.2684, 0.9299], ["O", 0.8142, 0.0615, 0.781], ["O", 0.68, 0.3268, 0.6674], ["N", 0.594, 0.4895, 0.8286], ["N", 0.5723, 0.187, 0.9107], ["O", 0.703, 0.5204, 0.7729], ["O", 0.4646, 0.8851, 0.7338], ["O", 0.4551, 0.3057, 0.7289], ["Nb", 0.3793, 0.5279, 0.6939], ["O", 0.1318, 0.6982, 0.7283], ["O", 0.9362, 0.8113, 0.7237], ["O", 0.8132, 0.6574, 0.9616], ["N", 0.2575, 0.9954, 0.7353], ["Nb", 0.1279, 0.757, 0.8199], ["N", 0.3055, 0.514, 0.7354], ["N", 0.2474, 0.6904, 0.7902], ["O", 0.0736, 0.3702, 0.7832], ["Ti", 0.4507, 0.7982, 0.8183], ["Nb", 0.5358, 0.8611, 0.6938], ["O", 0.5796, 0.6768, 0.7099], ["Nb", 0.0385, 0.9402, 0.7616], ["O", 0.9298, 0.0509, 0.8478], ["O", 0.8741, 0.4474, 0.9117], ["O", 0.3358, 0.6543, 0.9639], ["N", 0.3657, 0.6759, 0.6721], ["O", 0.7928, 0.1206, 0.9016], ["Nb", 0.0374, 0.632, 0.9292], ["O", 0.8361, 0.4942, 0.72], ["N", 0.3193, 0.1509, 0.9602], ["N", 0.4921, 0.2336, 0.7898], ["Nb", 0.4024, 0.0592, 0.9302], ["O", 0.4824, 0.9979, 0.9629], ["O", 0.8142, 0.2163, 0.8331], ["O", 0.6849, 0.3322, 0.9639], ["N", 0.8152, 0.1523, 0.9593], ["Nb", 0.6661, 0.654, 0.9346], ["O", 0.4783, 0.6791, 0.7904], ["Ti", 0.7772, 0.0714, 0.8608], ["O", 0.1328, 0.8069, 0.6702], ["O", 0.1056, 0.3149, 0.8414], ["Nb", 0.9847, 0.2035, 0.805], ["O", 0.7662, 0.8341, 0.9088], ["N", 0.2705, 0.1172, 0.8993], ["Nb", 0.4134, 0.3067, 0.8209], ["Nb", 0.9376, 0.1169, 0.7012], ["O", 0.8425, 0.1841, 0.668], ["Nb", 0.8152, 0.3368, 0.6982], ["N", 0.7272, 0.2466, 0.7774], ["Nb", 0.2935, 0.0069, 0.8668], ["Nb", 0.6718, 0.0597, 0.7547], ["Nb", 0.2839, 0.1503, 0.713], ["Nb", 0.5533, 0.5778, 0.8657], ["O", 0.9806, 0.5099, 0.6706], ["N", 0.1926, 0.3454, 0.9601], ["N", 0.9978, 0.0259, 0.9597], ["Ti", 0.928, 0.8495, 0.8792], ["O", 0.4774, 0.6878, 0.8497], ["O", 0.1972, 0.3564, 0.6719], ["O", 0.4936, 0.4767, 0.6677], ["O", 0.686, 0.8394, 0.9618], ["O", 0.2317, 0.1409, 0.8386], ["Nb", 0.271, 0.8219, 0.7538], ["Nb", 0.2831, 0.5275, 0.9297], ["O", 0.8714, 0.8127, 0.7843], ["O", 0.6513, 0.1942, 0.7234], ["Nb", 0.1499, 0.2105, 0.8696], ["O", 0.3264, 0.3766, 0.7944], ["N", 0.0928, 0.869, 0.8517], ["Ti", 0.7787, 0.7879, 0.6968], ["N", 0.8309, 0.6795, 0.6715], ["O", 0.9287, 0.5984, 0.82], ["O", 0.1956, 0.3355, 0.9045], ["Nb", 0.2912, 0.525, 0.7768], ["O", 0.6732, 0.8356, 0.6648], ["Nb", 0.6055, 0.1436, 0.8137], ["N", 0.153, 0.8749, 0.7846], ["O", 0.0705, 0.0999, 0.788], ["N", 0.5204, 0.9737, 0.7881], ["Nb", 0.7823, 0.6456, 0.8131]]}, "definitions": "The barrier for holes is the channel's valence edge less the insulator's, and that for electrons is the insulator's conduction edge less the channel's. By our own rule, the glass's valence edge passes over one filled level for every 20 anions, which in oxides usually puts it 0.2 to 0.7 eV under the highest, and with nitrogen can put it further. Its conduction edge passes over up to as many empty levels that are spread over fewer than ten atoms.", "run_times": ["r²SCAN and HSE06 on the channel's crystal (8 atoms): 8 s on 16 vCPUs (Intel Xeon).", "melt, quench and vibrations of the glass with PET-MAD, 6 runs (108 atoms): 1,776 to 2,561 s each on 4 vCPUs (AMD EPYC).", "r²SCAN relaxation of the glass in the DFT code, 6 runs (108 atoms): 323 to 828 s each on 16 vCPUs (AMD EPYC, Intel Xeon).", "levels of the glass in the DFT code, once with HSE06 and twice with dielectric-dependent PBE0, 6 runs (108 atoms): 429 to 941 s each on 16 vCPUs (AMD EPYC, Intel Xeon).", "melt and quench of the insulator on the channel with PET-MAD, 10 runs (271 atoms): 695 to 1,587 s each on 16 vCPUs (AMD EPYC, Intel Xeon).", "r²SCAN relaxation of the stack in the DFT code, 10 runs (367 atoms): 182 to 690 s each on 16 vCPUs (AMD EPYC, Intel Xeon)."]}